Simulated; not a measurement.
{"film": "amorphous Al₂SiO₅", "guest": "K", "charge": "+1", "method": "Plane-wave PAW DFT in our DFT code, at Γ, in fixed periodic cells with one added atom of the guest. Many starts were proposed by a learned potential, and r²SCAN found every structure here, with a cutoff of 330 eV, coarse grids and a held total spin. Energies are single points at those structures, with a free spin and the program's search for lower electronic states, in r²SCAN, r²SCAN+rVV10 and PBEsol at 570 eV, and in HSE06 and DD-PBE0 at 510 eV. (The cutoffs are smooth, and the program's warnings quote their upper ends, 10% higher.) Another method may prefer another site, spin or path than r²SCAN's. DD-PBE0 is PBE0 with 1/ε∞ of exact exchange, here 0.39. A full shell with a wide gap was tested for a magnetic state only in r²SCAN. There is no spin–orbit coupling, and no thermal or zero-point term. A cell's highest filled and lowest empty Kohn–Sham levels are given where they lie at the guest, shifted for its images, which can put them outside the gap.", "cells": "The film is modelled by 6 periodic cells, with no surface, which were chosen from 8 for a low energy, a wide gap and few dangling bonds. First the learned potential PET-MAD-S 1.6 quenched them from the melt at a median rate of about 70 K/ps, with springs to keep hot anions from pairing. r²SCAN, in an earlier build of our DFT code, then aged each by keeping whichever of over 100 local disturbances lowered it, and r²SCAN+rVV10 relaxed it to zero stress. This record uses 2 of them.", "check_against_measurements": "This film and charge haven't been checked. In the method's main check, which it missed, singly charged ions' barriers in SiO₂ and As₂Se₃ were about a quarter too low. Six looser comparisons were from 56% too low to 31% too high, and four disputed or doubtful measurements were missed by factors of 2 to 9.", "known_errors": "Cells' barriers scatter by a median 21% of their mean. A missed chain leaves a barrier too high, and a missed site too low. Searched twice as hard from another seed, 11 barriers under 2.8 eV moved by a mean of 7% (37% at worst). Higher ones are usually too high: 11 moved by a mean of 12% (39% at worst), mostly downwards. The RPA, at r²SCAN's structures, differed from 113 full shells' barriers by a mean of 4%, and VASP's r²SCAN from 14 barriers by 1%. In cells four times as large, 9 barriers at charge +1 moved by a mean of 1.4%, and 3 other saddles weren't found again. Real films have rarer and deeper traps, and other defects, than a few small cells do.", "film_alone": {"atoms_in_a_cell": {"Al": 28, "O": 70, "Si": 14}, "density_g_per_cm3": 2.85, "r²SCAN_permittivity_at_Γ_as_a_median_of_three_cells": {"static": 6.53, "optical": 2.55}, "gap_at_Γ_eV": {"r²SCAN": 4.64, "r²SCAN+rVV10": 4.55, "PBEsol": 3.92, "HSE06": 5.75, "DD-PBE0": 7.94}}, "definitions": "A cell's barrier is the highest top on the lowest chain of hops found that takes the guest from its lowest site to a site at least 10 Å away, and counts from the lowest site. The search, in r²SCAN, pulled the guest from the low sites in many directions, ran elastic bands between some of them, converged the saddles that mattered, and relaxed to both sides of each. The other methods were run only at the first site and r²SCAN's one or two highest tops, so they can miss their own highest. It's that atom's own barrier, with no field and no other defect. The charge is the whole cell's, and the barrier has no correction for its images. The film's strain energy is that of its atoms as they stand, with the guest taken away, over the untouched film. Its lasting change compares the last site with the first, each emptied and relaxed. Two of the film's atoms count as bonded up to 0.33 Å over their covalent radii's sum, unless both are Si, Ge, B or P and they share two or more N, O or C neighbours. A bond is listed as broken or made only if their distance also changes by over 0.5 Å, and a metal's contacts with metals, Si or Ge aren't listed.", "this_charge's_mean_energy_over_the_stablest_at_mid-gap_eV": {"r²SCAN": 0.0, "HSE06": 0.0}, "mean_barrier_eV": {"r²SCAN": 2.74, "r²SCAN+rVV10": 2.74, "PBEsol": 2.46, "HSE06": 2.68, "DD-PBE0": 2.62}, "methods_spread_percent_of_r²SCAN's": 10, "methods_agree_on_the_cells'_order": true, "rates": {"about": "log₁₀ of the rate a second of such a move, from each method's mean barrier, with an assumed prefactor of 10¹³ a second, no field, and the film and the charge unchanged. An error of 0.2 eV is 1.5 powers of ten at 400 °C.", "100 °C": {"r²SCAN": -24.0, "r²SCAN+rVV10": -24.0, "PBEsol": -20.2, "HSE06": -23.2, "DD-PBE0": -22.4, "r²SCAN's_slowest_and_fastest_cells": [-25.2, -22.8]}, "400 °C": {"r²SCAN": -7.5, "r²SCAN+rVV10": -7.5, "PBEsol": -5.4, "HSE06": -7.1, "DD-PBE0": -6.6, "r²SCAN's_slowest_and_fastest_cells": [-8.2, -6.8]}}, "by_cell": {"cell 1": {"search": "3 paths that a learned potential proposed, 202 pulls and 17 bands met 38 sites and 21 converged saddles, in 8,214 force calls, of which the last 4,912 gained little or nothing.", "barrier_eV": {"r²SCAN": 2.83, "r²SCAN+rVV10": 2.84, "PBEsol": 2.59, "HSE06": 2.74, "DD-PBE0": 2.65, "RPA on r²SCAN's orbitals, at Γ only, with a screening cutoff of 400 eV": 2.78}, "r²SCAN": {"lowest_site": {"film's_bonds_changed": "none", "neighbours_Å": "O 2.47, O 2.57, O 2.57, O 2.66, O 2.66, O 2.86, O 3.02", "guest's_Bader_charge_e": 0.86, "cell's_moment_μB": 0, "film's_strain_energy_eV": 0.41, "atoms_within_3.6_Å_of_the_guest_xyz": "O 0.50 -1.94 -1.45; O 0.27 -0.92 2.38; O -0.79 2.44 0.09; O -2.20 0.11 1.48; O 2.40 0.97 -0.62; O -1.68 -0.74 -2.19; O 2.25 0.62 1.91; Si -0.43 -1.60 -2.73; Si 1.19 0.29 3.07; Si 2.78 1.65 0.78; Al -2.79 -1.52 1.31; Si 0.53 3.46 0.11; Si -1.85 2.82 -1.10; O 1.76 2.93 0.98"}, "highest_top": {"distance_from_the_lowest_site_Å": 2.8, "film's_bonds_changed_since_then": {"made": {"Al–O": 1}}, "neighbours_Å": "O 2.31, O 2.42, O 2.48, O 2.67, O 2.69, O 2.74", "guest's_Bader_charge_e": 0.83, "cell's_moment_μB": 0, "film's_strain_energy_eV": 1.58, "atoms_within_3.6_Å_of_the_guest_xyz": "O -0.29 0.37 -2.27; O 0.64 -0.77 2.20; O -2.04 0.32 1.36; O 2.17 0.78 -1.35; O -1.88 -1.91 -0.21; O 2.43 -1.24 0.21; Si 0.95 1.46 -2.14; Si 1.55 -1.81 1.43; Al -0.61 0.22 2.90; O 0.38 2.71 -1.29; Si -2.85 -0.91 0.61; O 0.60 -2.93 0.66; O -0.78 2.02 2.31; Si 3.09 -0.57 -1.11; Al -2.35 2.20 1.46; Si -1.62 0.78 -3.11"}, "hops": [{"top_eV": 2.83, "neighbours_at_the_top_Å": "O 2.31, O 2.42, O 2.48, O 2.67, O 2.69, O 2.74", "next_site_eV": 0.33, "neighbours_there_Å": "O 2.42, O 2.47, O 2.60, O 2.64, O 2.69, O 2.97, O 2.98, O 3.06, O 3.10, O 3.18", "guest_moves_Å": 5.1, "film's_largest_move_Å": 0.4}, {"top_eV": 2.09, "neighbours_at_the_top_Å": "O 2.35, O 2.47, O 2.49, O 2.66, O 2.68, O 2.71, O 2.83, O 3.17", "next_site_eV": 1.47, "neighbours_there_Å": "O 2.31, O 2.62, O 2.64, O 2.65, O 2.86, O 2.94, O 2.99, O 3.12, O 3.19", "guest_moves_Å": 6.0, "film's_largest_move_Å": 0.7, "lesser_sites_passed": 1}, {"top_eV": 2.07, "top_is": "the highest point of a pull or a band, as no saddle converged", "neighbours_at_the_top_Å": "O 2.33, O 2.37, O 2.47, O 2.77, O 2.85, O 2.92, O 2.94, O 3.15", "next_site_eV": 1.47, "neighbours_there_Å": "O 2.31, O 2.62, O 2.63, O 2.65, O 2.91, O 2.93, O 3.02, O 3.09, O 3.14", "guest_moves_Å": 0.1, "film's_largest_move_Å": 0.5}, {"top_eV": 1.97, "top_is": "a site with next to no barrier beside it", "neighbours_at_the_top_Å": "O 2.31, O 2.64, O 2.65, O 2.67, O 2.80, O 2.84, O 3.08, O 3.23, O 3.25", "next_site_eV": 1.97, "neighbours_there_Å": "O 2.31, O 2.64, O 2.65, O 2.67, O 2.80, O 2.84, O 3.08, O 3.23, O 3.25", "guest_moves_Å": 0.2, "film's_largest_move_Å": 1.0}], "film's_bonds_changed_at_the_end": {"broken": {"Al–O": 1}, "made": {"Al–O": 1}}, "lasting_change_in_the_film_eV": 0.53}}, "cell 2": {"search": "18 paths that a learned potential proposed, 346 pulls (5 of them drawing together atoms of the film that had lost a bond) and 17 bands met 55 sites and 42 converged saddles, in 11,726 force calls, of which the last 3,806 gained little or nothing.", "barrier_eV": {"r²SCAN": 2.65, "r²SCAN+rVV10": 2.65, "PBEsol": 2.33, "HSE06": 2.61, "DD-PBE0": 2.6}, "r²SCAN": {"lowest_site": {"film's_bonds_changed": {"broken": {"Al–O": 1, "Si–O": 1}, "made": {"Si–O": 1}}, "neighbours_Å": "O 2.59, O 2.64, O 2.75, O 2.77, O 2.78, O 2.86, O 2.93, O 3.07, O 3.10", "guest's_Bader_charge_e": 0.86, "cell's_moment_μB": 0, "film's_strain_energy_eV": 0.5, "atoms_within_3.6_Å_of_the_guest_xyz": "O -2.23 -1.01 -0.86; O -0.04 -1.60 -2.11; O 2.02 0.08 1.86; O 0.18 -1.59 2.27; O 0.87 1.51 -2.16; O 1.38 2.37 0.82; O -1.25 2.40 1.13; Si 2.60 1.29 0.97; O 2.93 0.77 -0.50; O 1.07 -2.91 -0.03; Al -1.75 -1.36 -2.51; Si 0.94 -2.77 -1.63; Si 0.04 3.29 0.77; Si -3.40 -0.14 -0.28; O -1.42 0.40 -3.10; Si 1.77 -1.23 2.70; Al 0.09 -3.20 1.40; O -3.15 1.48 -0.37; O -3.24 -0.15 1.37"}, "highest_top": {"distance_from_the_lowest_site_Å": 7.5, "film's_bonds_changed_since_then": {"broken": {"Al–O": 1}, "made": {"Al–O": 2}}, "neighbours_Å": "O 2.39, O 2.42, O 2.44, O 2.48, O 2.54, O 2.72, O 2.89", "guest's_Bader_charge_e": 0.82, "cell's_moment_μB": 0, "film's_strain_energy_eV": 1.4, "atoms_within_3.6_Å_of_the_guest_xyz": "O -1.81 0.47 -1.49; O 1.02 -1.35 1.74; O -1.61 -1.12 1.46; O 1.01 1.37 1.80; O 0.63 0.08 -2.46; Si -0.65 1.17 -2.31; O 0.11 2.29 -1.47; O 2.84 0.42 -0.30; Si 1.66 0.02 2.37; Si -0.46 -2.12 2.00; Al 2.43 0.09 -1.95; O -0.63 -2.34 -2.54; Al 0.77 -1.64 -3.07"}, "hops": [{"top_eV": 1.41, "neighbours_at_the_top_Å": "O 2.35, O 2.57, O 2.57, O 2.60, O 2.61, Si 2.66, O 3.27", "next_site_eV": 0.53, "neighbours_there_Å": "O 2.42, O 2.47, O 2.65, O 2.71, O 2.73, O 2.73, O 2.83, O 3.10", "guest_moves_Å": 3.4, "film's_largest_move_Å": 0.7, "lesser_sites_passed": 1}, {"top_eV": 1.92, "neighbours_at_the_top_Å": "O 2.37, O 2.46, O 2.47, O 2.56, O 2.85, O 3.20", "next_site_eV": 0.44, "neighbours_there_Å": "O 2.61, O 2.62, O 2.66, O 2.82, O 2.84, O 2.85, O 2.89, O 3.02, O 3.11", "guest_moves_Å": 5.0, "film's_largest_move_Å": 0.8, "lesser_sites_passed": 1}, {"top_eV": 2.65, "neighbours_at_the_top_Å": "O 2.39, O 2.42, O 2.44, O 2.48, O 2.54, O 2.72, O 2.89", "next_site_eV": 0.72, "neighbours_there_Å": "O 2.58, O 2.65, O 2.81, O 2.90, O 3.01, O 3.15, O 3.17, O 3.27", "guest_moves_Å": 5.3, "film's_largest_move_Å": 0.3}, {"top_eV": 1.75, "top_is": "the highest point of a pull or a band, as no saddle converged", "neighbours_at_the_top_Å": "O 2.54, O 2.77, O 2.81, Al 2.98, O 3.00, O 3.06, O 3.08, O 3.10, O 3.17", "next_site_eV": 1.68, "neighbours_there_Å": "O 2.41, O 2.50, O 2.55, O 2.67, O 2.77, O 2.98, O 3.01", "guest_moves_Å": 2.6, "film's_largest_move_Å": 1.4}], "film's_bonds_changed_at_the_end": {"broken": {"Al–O": 3}, "made": {"Al–O": 5}}, "lasting_change_in_the_film_eV": 1.26}}}, "doubts": ["Some of these results are doubtful; see the notes after them."], "notes_on_the_results": {"doubts": ["In cell 2 the guest leaves the film damaged, so a lower way probably exists, which may be a collective one."]}, "run_times": ["further relaxations at one charge, in r²SCAN at the searches' cutoff, in our DFT code, 2 runs (113 atoms): 574 to 647 s each on 8 vCPUs (AMD EPYC 9755).", "a stretch of the search for hops, in r²SCAN at the searches' cutoff, in our DFT code, 6 runs (113 atoms): 451 to 7,820 s each on 16 vCPUs (Intel Xeon, Intel Xeon 6975P-C).", "searches for saddles and their ends with a learned potential, and not DFT, 4 runs (113 atoms): 174 to 667 s each on one shared H100.", "saddles from proposed paths, in r²SCAN at the searches' cutoff, in our DFT code, 2 runs (113 atoms): 731 to 4,030 s each on 8 vCPUs (AMD EPYC).", "bands that could complete a lower chain, in r²SCAN at the searches' cutoff, in our DFT code (113 atoms): 18 s on one H100.", "single points in r²SCAN, with the search for lower states, in our DFT code, 8 runs (112 to 113 atoms): 52 to 895 s each on 8 vCPUs (AMD EPYC, AMD EPYC 9755, Intel Xeon).", "single points in r²SCAN, then r²SCAN+rVV10, then PBEsol, with the search for lower states, in our DFT code, 4 runs (113 atoms): 66 to 91 s each on 8 vCPUs (AMD EPYC).", "single points in HSE06, then DD-PBE0, with the search for lower states, in our DFT code, 4 runs (113 atoms): 14 to 26 s each on one H100.", "relaxations of the film with the guest taken out, in r²SCAN at the searches' cutoff, in our DFT code, 2 runs (112 atoms): 118 to 161 s each on 4 vCPUs (AMD EPYC, AMD EPYC 9755).", "single point with r²SCAN, then the RPA, in our DFT code, 2 runs (113 atoms): 35 to 38 s each on one H100."]}